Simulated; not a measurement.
{"formula": "BaAl4Se7", "space_group": "Pc", "property": "surface energy and band edges", "of": {"face": "(1 0 -1)", "terminations": ["Se, with AlSe (out of Al2Se3) at 0.29 Å and Se at 1.79 Å beneath it as cut", "AlSe2 (out of Al2Se3), with BaAlSe2 at 2.00 Å, Al at 2.13 Å, Se at 2.38 Å and Al2Se3 at 3.85 Å beneath it as cut"]}, "method": {"name": "r²SCAN+rVV10 on a slab", "program": "dft"}, "notes": ["The cut isn't flat, but goes round some atoms.", "The slab's two sides differ, so its energy and stress are their means, and any pair of numbers is in the order of the terminations.", "The slab is bare and stoichiometric. A learned potential (PET-OMat) chose its cut.", "The remaining notes are on the crystal's structure and ground state.", "The gap in r²SCAN+rVV10 is typically 20 to 30% too narrow, by our tests."], "caution": "Some of these results are doubtful; see the notes after them.", "values": {"mean_surface_energy_J_per_m2": null, "ionisation_energy_eV": null, "electron_affinity_eV": null}, "structure": {"cell": {"a": 7.652, "b": 6.523, "c": 14.704, "beta": 121.17}, "sites": [["Ba", "2a", 0, 0.1444, 0], ["Al", "2a", 0.0739, 0.3452, 0.3184], ["Al", "2a", 0.3296, 0.1345, 0.8209], ["Al", "2a", 0.559, 0.338, 0.3051], ["Al", "2a", 0.5652, 0.4882, 0.0445], ["Se", "2a", 0.0025, -0.0003, 0.2673], ["Se", "2a", 0.2393, 0.394, 0.5025], ["Se", "2a", 0.2402, 0.4791, 0.739], ["Se", "2a", 0.4703, 0.0125, 0.2253], ["Se", "2a", 0.5596, 0.1358, 0.0061], ["Se", "2a", 0.7481, 0.4745, 0.7401], ["Se", "2a", 0.7788, 0.3522, 0.4913]], "relaxed_in": "r²SCAN+rVV10", "starting_structure": "a measured one from the Crystallography Open Database", "slab": {"atoms": 72, "thickness_A": 23.0, "surface_cell": {"a": 6.52, "b": 12.58, "gamma": 90.0}}}, "ground_state": {"method": "r²SCAN+rVV10", "program": "dft", "energy_above_hull_meV_per_atom": 14, "magnetic_order": "none"}, "notes_on_the_results": {"notes": ["As cut, the slab has an electric field inside, from a polar cut or from charge that passes between its sides, and it wasn't relaxed. Another termination of this face needn't have one. Such a field tilts a slab's levels, and makes its energy depend on its thickness. So its figures are unreliable, and none is given as a value.", "The cut breaks 6.1 Ba–Se (3.42 to 3.67 Å) and 2.4 Al–Se (2.44 Å) bonds per nm², besides 3.7 Ba–Se (3.95 to 4.24 Å) contacts, for the two new faces together."], "on_the_method": {"known_error": "None applies, since it gives no value."}}, "run_times": {"this_property": ["The learned potential PET-OMat, first guess at the structure, which DFT may not use (24 atoms): 13 s on 4 vCPUs (AMD EPYC).", "The learned potential PET-OMat, screening and relaxations of candidate slabs, 7 runs: from 85 s (at most 128 atoms, 1 face) to 4.5 min (at most 128 atoms, 12 faces) on 16 vCPUs, summing to 18 min.", "r²SCAN+rVV10 single point, 35 runs: from 13 s (24 atoms, 24 k-points) to 14 min (144 atoms, 16 k-points, cell with vacuum) on 16 vCPUs (AMD EPYC), summing to 79 min.", "r²SCAN+rVV10 relaxation in a fixed cell, 6 runs (cell with vacuum): from 53 s (48 atoms, 6 k-points, 6 steps) to 4.2 min (72 atoms, 15 k-points, 6 steps) on 16 vCPUs (AMD EPYC), summing to 11 min.", "r²SCAN+rVV10 single point with band energies, 2 runs (72 atoms, bands at 17 k-points, cell with vacuum): 3.2 min (6 k-points) and 6.0 min (32 k-points) on 16 vCPUs (AMD EPYC).", "r²SCAN+rVV10 single point with band energies (24 atoms, 18 k-points, bands at 1 k-point): 26 s on 4 vCPUs (AMD EPYC).", "HSE06 single point with band energies (24 atoms, 18 k-points, bands at 2 k-points): 67 s on 32 vCPUs (AMD EPYC).", "HSE06 single point, 2 runs (48 atoms, cell with vacuum): 69 s (2 k-points) and 6.1 min (6 k-points) on 16 vCPUs (AMD EPYC).", "Together these used 34 vCPU-hours.", "These runs were for 9 cuts of its faces together."]}}